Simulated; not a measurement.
{"formula": "La2PdCu3", "space_group": "Fmmm", "property": "orbital make-up of the electronic states", "method": {"name": "r²SCAN, with Löwdin's projections of the states", "program": "our DFT code", "known_error": "In our tests on 61 crystals, our DFT code and VASP agreed within 0.05 eV on a centre and 1 point on a share nine times in ten, but another choice of orbitals often changes a share by 10 to 60% of itself, and typically moves a centre by 0.1 eV, or by 0.3 for an early metal's d and 0.7 for a metal's p."}, "notes": ["Our DFT code projects the states on free atoms' orbitals, made orthogonal by Löwdin's method, and our own script averages over energy, so counts and shares are approximate.", "A shell's centre is the mean energy of the middle 80% of its filled states, over all its element's atoms, and its marks are the means around their 10% and 90% points. Its count includes its share of the bonds, so a formally empty shell has one too.", "Energies are from the Fermi level, and states are counted down to −12 eV, or −17 for La 5d. A shell may have gaps between its marks, so its centre is a mean and needn't be a level. Weight in a distant band can pull a mark far out, and the centre too.", "Densities of states are of both spins, and are converged to about 5%, except beside narrow peaks and in dips. Those at the Fermi level are averaged over about 0.1 eV, so beside a steep edge they take in its tail.", "The rest of the states lies in shells that aren't named, such as most elements' outer s, or in no orbital, as between the atoms. Most metals' empty p shells aren't projected on, so their neighbours' counts and shares take in part of that weight.", "The d shell of La is wide enough to take in part of the neighbours' states, so its weight in the filled states and at the Fermi level can be too high.", "The f shell of La is empty in the free atom, so its count is mixed in from other states, and its weight in the filled states and at the Fermi level depends much on the projection."], "values": {"filled_shells": {"La 5d": {"electrons_per_atom": 2.2, "centre_eV": -2.34, "lower_mark_eV": -4.6, "upper_mark_eV": -0.2}, "La 4f": {"electrons_per_atom": 0.2, "centre_eV": -2.11, "lower_mark_eV": -4.0, "upper_mark_eV": -0.2}, "Pd 4d": {"electrons_per_atom": 9.3, "centre_eV": -3.27, "lower_mark_eV": -4.2, "upper_mark_eV": -2.1}, "Cu 3d": {"electrons_per_atom": 9.7, "centre_eV": -3.09, "lower_mark_eV": -3.9, "upper_mark_eV": -2.3}}, "states_at_the_fermi_level_per_eV_per_atom": 0.74, "mean_states_per_eV_per_atom_in_ranges_from_the_fermi_level": {"−1.5 to 0 eV": 0.46, "−0.3 to 0 eV": 0.67, "0 to 0.3 eV": 0.61, "0 to 1.5 eV": 0.92}, "shares_at_the_fermi_level_percent": {"La 5d": 55, "Cu 3d": 6, "La 4f": 5, "Pd 4d": 3, "the rest": 30}, "states_at_the_fermi_level_per_eV_per_atom_of_its_element": {"La 5d": 1.22, "La 4f": 0.12, "Pd 4d": 0.14, "Cu 3d": 0.085}}, "structure": {"cell": {"a": 7.745, "b": 8.699, "c": 15.032}, "sites": [["La", "8f", 0.25, 0.25, 0.25], ["La", "8g", 0.2484, 0, 0], ["Pd", "8i", 0, 0, 0.1667], ["Cu", "8i", 0, 0, 0.3374], ["Cu", "16m", 0, 0.2434, 0.4186]], "relaxed_in": "r²SCAN", "starting_structure": "a calculated one from the Alexandria database"}, "ground_state": {"method": "r²SCAN", "program": "our DFT code", "energy_above_hull_meV_per_atom": 9, "magnetic_order": "none"}, "notes_on_the_results": {"notes": ["Within 1.5 eV of the Fermi level the density of states, per eV and atom and averaged over about 0.1 eV, is highest (1.48) at +1.15 eV. Within 1.5 eV of the Fermi level it is lowest (0.27) at −0.50 eV."]}, "run_times": {"this_property": ["Our DFT code, r²SCAN single point with density of states (12 atoms, 7×7×7 k-mesh, 12×12×12 k-mesh for the density of states): 53 s on 16 vCPUs (AMD EPYC)."]}}